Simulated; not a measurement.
{"formula": "LaAu4Al8Ge", "space_group": "I4/mmm", "property": "electric field gradients and quadrupole couplings", "method": {"name": "r²SCAN", "program": "dft", "known_error": "In our tests on 74 crystals, 83 quadrupole couplings of various elements lay typically 10% from the measured ones, and within 25% four times in five, though small ones can be far off."}, "notes": ["Spin–orbit coupling is left out, which can move the gradients at and beside Au. In our tests it moved some heavy elements' by next to nothing, and Bi's in Bi₂Se₃ by over half."], "caution": "Some of these results are doubtful; see the notes after them.", "structure": {"cell": {"a": 6.073, "c": 28.672}, "sites": [["La", "4d", 0, 0.5, 0.25], ["Au", "2a", 0, 0, 0], ["Au", "2b", 0, 0, 0.5], ["Au", "4e", 0, 0, 0.2043], ["Au", "8g", 0, 0.5, 0.1039], ["Al", "16m", 0.2473, 0.2473, 0.1539], ["Al", "16m", 0.2497, 0.2497, 0.4483], ["Ge", "4e", 0, 0, 0.2939]], "relaxed_in": "r²SCAN", "starting_structure": "a guess, made by putting other elements into another crystal's structure, and relaxing or resizing it with learned potentials"}, "values": {"sites": null}, "ground_state": {"method": "r²SCAN", "program": "dft", "energy_above_hull_meV_per_atom": 0, "magnetic_order": "none"}, "notes_on_the_results": {"notes": ["The gradients are for atoms at rest. Vzz is the tensor's principal value of largest size, in 10²¹ V/m², and η its asymmetry. C_Q is the size of eQVzz/h, for ¹⁹⁷Au, which has spin 3/2 and Q = +547 mb (Stone, IAEA, INDC(NDS)-0833, 2021). A site's number counts its element's sites in the structure's order. None is given as a value, since a gradient at Au didn't settle.", "At Au1, Vzz = −4.13 along c and η = 0, so ¹⁹⁷Au has C_Q = 54.7 MHz and its NQR line at 27.3 MHz. A coarser mesh of k-points changes it by 22%.", "At Au2, Vzz = −4.96 along c and η = 0, so ¹⁹⁷Au has C_Q = 65.7 MHz and its NQR line at 32.8 MHz. A coarser mesh of k-points changes it by 19%.", "The gradient at Au3 didn't settle, since its Vzz of about +2.64 changes by 0.69 on a coarser mesh of k-points.", "At Au4, Vzz = +8.26 along c and η = 0.08, so ¹⁹⁷Au has C_Q = 109 MHz and its NQR line at 54.7 MHz. A coarser mesh of k-points changes it by 20%.", "By Löwdin's projections, Au1's d orbitals hold 9.49 electrons, and dxy + dx²−y² − (dxz + dyz)/2 − dz² is 0.00, with z along the axis of Vzz; Au2's d orbitals hold 9.48 electrons, and dxy + dx²−y² − (dxz + dyz)/2 − dz² is 0.00, with z along the axis of Vzz; Au4's d orbitals hold 9.49 electrons, and dxy + dx²−y² − (dxz + dyz)/2 − dz² is −0.02, with z along the axis of Vzz. These counts move charge from anions to cations, so they compare only between sites with like neighbours, and to about 0.03 electron. A positive imbalance makes Vzz more positive, but uneven p orbitals, which aren't counted, often outweigh it.", "Vzz at other sites: La +9.86, Al1 +1.91, Al2 −0.22, Ge −0.51.", "At another element's site that isn't called unsure, a coarser mesh of k-points may change the gradient by up to a quarter, or by 0.04 × 10²¹ V/m² where it is small."]}, "run_times": {"this_property": ["r²SCAN single point with electric field gradients, 2 runs (28 atoms, 800 eV cutoff): 61 s (100 k-points) and 97 s (243 k-points) on 16 vCPUs (Intel Xeon).", "r²SCAN single point (28 atoms, 243 k-points): 32 s on 16 vCPUs (Intel Xeon).", "Together these used 51 vCPU-minutes."]}}